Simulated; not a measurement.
{"formula": "Y3Ag4In2", "space_group": "C2/m", "property": "plasma frequency and Fermi velocity", "method": {"name": "r²SCAN", "program": "The DFT code and BoltzTraP2 26.3.1", "known_error": "In our tests on 28 metals, its plasma frequencies missed the measured ones by 13% in the median and were mostly too high, most of all in the magnets Fe and FeSn, at 1.7 and 2.6 times the measured."}, "notes": ["BoltzTraP2 interpolated the bands from 2186 irreducible k-points. The sums over the Fermi surface are at 300 K, without spin–orbit coupling. The plasma frequency is Drude's, unscreened. All electrons are taken to have one mean free path λ, which isn't calculated. Correlations that make electrons heavier are left out."], "structure": {"cell": {"a": 10.986, "b": 4.73, "c": 8.976, "beta": 117.11}, "sites": [["Y", "2a", 0, 0, 0], ["Y", "4i", 0.345, 0, 0.3192], ["Ag", "4i", 0.0745, 0, 0.4094], ["Ag", "4i", 0.2806, 0, 0.9457], ["In", "4i", 0.3698, 0, 0.7038]], "relaxed_in": "r²SCAN", "starting_structure": "a calculated one from the Alexandria database"}, "values": {"plasma_frequency_eV": 3.85, "rms_fermi_velocity_1e5_m_per_s": 4.91, "resistivity_times_mean_free_path_1e-16_ohm_m2": 17.3, "lowest_plasma_frequency_eV": 3.29, "highest_plasma_frequency_eV": 4.23, "resistivity_times_mean_free_path_along_best_axis_1e-16_ohm_m2": 14.7, "resistivity_times_mean_free_path_along_worst_axis_1e-16_ohm_m2": 25.2}, "ground_state": {"method": "r²SCAN", "program": "dft", "energy_above_hull_meV_per_atom": 41, "magnetic_order": "none"}, "notes_on_the_results": {"notes": ["The plasma frequency is 4.23 eV along b, 3.96 at 13° from the normal to the bc plane and 3.29 at 13° from c, with a root mean square of 3.85. On their own k-mesh, these sums have 0.54 states per eV and atom at the Fermi level.", "The resistivity times λ is 14.7 × 10⁻¹⁶ Ω m² along b, 15.2 at 13° from the normal to the bc plane and 25.2 at 13° from c, with a harmonic mean of 17.3."]}, "run_times": {"this_property": ["r²SCAN single point with band energies, 8 runs (9 atoms, 240 k-points): from 11 s (bands at 116 k-points) to 31 s (bands at 1,093 k-points) on 16 vCPUs (AMD EPYC), summing to 3.1 min.", "BoltzTraP2, band interpolation and Boltzmann transport, 4 runs (9 atoms): from 4 s (6 bands, 116 irreducible k-points) to 28 s (8 bands, 2,186 irreducible k-points) on 4 vCPUs (AMD EPYC), summing to 44 s.", "Together these used 52 vCPU-minutes."]}}